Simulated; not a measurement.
{"formula": "V2W3Mo", "space_group": "C2/m", "property": "plasma frequency and Fermi velocity", "method": {"name": "r²SCAN", "program": "The DFT code and BoltzTraP2 26.3.1", "known_error": "In our tests on 28 metals, its plasma frequencies missed the measured ones by 13% in the median and were mostly too high, most of all in the magnets Fe and FeSn, at 1.7 and 2.6 times the measured."}, "notes": ["BoltzTraP2 interpolated the bands from 2269 irreducible k-points. The sums over the Fermi surface are at 300 K, without spin–orbit coupling. The plasma frequency is Drude's, unscreened. All electrons are taken to have one mean free path λ, which isn't calculated. Correlations that make electrons heavier are left out."], "structure": {"cell": {"a": 15.81, "b": 3.107, "c": 8.75, "beta": 123.38}, "sites": [["V", "4i", 0.0845, 0, 0.2085], ["V", "4i", 0.2502, 0, 0.6218], ["W", "4i", 0.0826, 0, 0.7084], ["W", "4i", 0.2482, 0, 0.1271], ["W", "4i", 0.4134, 0, 0.5427], ["Mo", "4i", 0.4178, 0, 0.0387]], "relaxed_in": "r²SCAN", "starting_structure": "a calculated one from the Alexandria database"}, "values": {"plasma_frequency_eV": 5.93, "rms_fermi_velocity_1e5_m_per_s": 6.55, "resistivity_times_mean_free_path_1e-16_ohm_m2": 9.9, "lowest_plasma_frequency_eV": 5.28, "highest_plasma_frequency_eV": 6.45, "resistivity_times_mean_free_path_along_best_axis_1e-16_ohm_m2": 8.27, "resistivity_times_mean_free_path_along_worst_axis_1e-16_ohm_m2": 12.2}, "ground_state": {"method": "r²SCAN", "program": "dft", "energy_above_hull_meV_per_atom": 26, "magnetic_order": "none"}, "notes_on_the_results": {"notes": ["The plasma frequency is 6.45 eV along b, 6.00 along c and 5.28 normal to the bc plane, with a root mean square of 5.93. On their own k-mesh, these sums have 0.47 states per eV and atom at the Fermi level.", "The resistivity times λ is 8.27 × 10⁻¹⁶ Ω m² along b, 9.98 along c and 12.2 normal to the bc plane, with a harmonic mean of 9.90."]}, "run_times": {"this_property": ["r²SCAN single point with band energies, 8 runs (12 atoms, 324 k-points): from 15 s (bands at 128 k-points) to 47 s (bands at 1,134 k-points) on 16 vCPUs (AMD EPYC), summing to 3.6 min.", "BoltzTraP2, band interpolation and Boltzmann transport, 4 runs (12 atoms): from 8 s (10 bands, 128 irreducible k-points) to 39 s (11 bands, 2,269 irreducible k-points) on 4 vCPUs (AMD EPYC), summing to 68 s.", "Together these used 63 vCPU-minutes."]}}